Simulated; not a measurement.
{"formula": "Sb2Se3", "space_group": "Pnma", "property": "the optical frequencies, with the atoms that move in each", "method": {"name": "lattice dynamics at Γ, starting from the crystal as relaxed in PBE+D3", "program": "our DFT code", "run_in": "PBE+D3", "as_run": ["Our DFT code calculated the vibrations at Γ by perturbation theory in PBE+D3, for the relaxed crystal."], "in_general": "The harmonic frequencies at the zone centre of the primitive cell are calculated in the ground state's own method and magnetic order, for a metal or an insulator. They leave out the longitudinal shift, anharmonicity and the rest of the zone, so they can't show that a crystal is stable. Against 15 or more crystals' measurements, r²SCAN's and HSE06's highest frequency was typically 2 or 3% off, more if soft. Our DFT code gives the force constants, or VASP the forces on displaced atoms, from which our own scripts take them. The scripts impose the crystal's symmetry and the acoustic sum rule, and find the modes."}, "notes": ["Our DFT code calculated the vibrations at Γ by perturbation theory in PBE+D3, for the relaxed crystal."], "structure": {"cell": {"a": 11.665, "b": 3.989, "c": 11.36}, "sites": [["Sb", "4c", 0.0196, 0.25, 0.1707], ["Sb", "4c", 0.3486, 0.25, 0.96], ["Se", "4c", 0.0559, 0.25, 0.6326], ["Se", "4c", 0.2162, 0.25, 0.3015], ["Se", "4c", 0.3712, 0.25, 0.5533]], "relaxed_in": "PBE+D3", "starting_structure": "a measured one from the Crystallography Open Database"}, "values": {"lowest_optical_vibration_at_Γ_in_cm⁻¹": 20, "highest_vibration_at_Γ_without_the_longitudinal_shift_in_cm⁻¹": 214}, "notes_on_the_results": {"notes": ["Optical vibrations at Γ in cm⁻¹, each with the element that has the largest share of its kinetic energy: 20 (55% Sb), 29 (69% Sb), 41 (72% Sb), 44 (59% Sb), 45 (79% Sb), 46 (86% Sb), 48 (83% Sb), 54 (77% Sb), 56 (77% Sb), 56 (55% Sb), 57 (72% Sb), 59 (75% Sb), 60 (56% Sb), 61 (67% Sb), 66 (54% Se), 66 (54% Se), 75 (54% Sb), 77 (54% Sb), 84 (56% Sb), 90 (58% Se), 92 (54% Se), 94 (70% Se), 97 (64% Se), 98 (57% Se), 101 (57% Se), 111 (93% Se), 111 (74% Se), 115 (94% Se), 117 (65% Se), 121 (91% Se), 123 (91% Se), 127 (95% Se), 128 (96% Se), 130 (81% Se), 131 (88% Se), 132 (86% Se), 132 (90% Se), 141 (74% Se), 144 (73% Se), 144 (79% Se), 145 (82% Se), 150 (92% Se), 156 (92% Se), 163 (76% Se), 169 (73% Se), 173 (77% Se), 175 (77% Se), 175 (51% Se), 179 (59% Se), 180 (68% Se), 188 (58% Se), 193 (62% Se), 195 (64% Se), 200 (56% Se), 200 (56% Se), 207 (54% Se), 214 (59% Se). In a polar crystal these are the transverse frequencies.", "Each element's frequency in cm⁻¹, if one of its atoms moved in every primitive cell, all in step, with the other atoms held, as a root mean square over sites and directions: Sb 110 and Se 132. That leaves out the forces between an atom and its own copies, the nearest 4.0 Å away, so an atom that moved alone could be far faster. The root mean square of all the frequencies at Γ, with the three acoustic ones as zero, is 124 cm⁻¹."]}, "run_times": {"this_calculation": ["Our DFT code, PBE+D3 DFPT Γ-point phonons with their ground state, 2 runs (20 atoms): 9.0 min (40 k-points) and 22 min (162 k-points) on 16 vCPUs."]}}